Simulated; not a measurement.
{"series": "Responses to fields and strains: AlN with 2n Zn on cation sites and n Ta on cation sites, in a cell of 48 formula units, stress-free", "what_changes": "the number n", "about": "These values are gathered from the members' own records, and the series may have further members that aren't given here. A pair of members is compared in the methods that have both. The methods disagree on it if two put it in opposite orders, each by more than any stated margin, and it's otherwise too close to tell if one is within that margin. Signs are counted likewise. A percentage is null where the mean size is within the margin. Agreement between methods doesn't show that they're right.", "quantities": [{"quantity": "the wurtzite phase's static permittivity along c", "methods_and_checks": ["DFT, for one domain at 0 K, from structures that the learned potential PET-MAD proposed. Each functional has its own relaxations. Against measurements, the static permittivity of stress-free cells in r²SCAN+rVV10 had errors of −35 to +15% (9 values) in AlN and its alloys."], "members": [{"member": "n = 0 (Al48N48)", "r²SCAN+rVV10": 9.15, "r²SCAN": 9.17, "PBEsol": 9.79, "LDA": 9.53, "HSE06": 9.15}, {"member": "n = 1 (Al45Zn2TaN48)", "r²SCAN+rVV10": 9.68, "r²SCAN": 9.71, "PBEsol": 10.39, "LDA": 10.12, "HSE06": 9.68}, {"member": "n = 2 (Al42Zn4Ta2N48)", "r²SCAN+rVV10": 9.94, "r²SCAN": 9.97, "PBEsol": 10.67, "LDA": 10.4, "HSE06": 9.94}, {"member": "n = 4 (Al36Zn8Ta4N48)", "r²SCAN+rVV10": 10.72, "r²SCAN": 10.76, "PBEsol": 11.53, "LDA": 11.24, "HSE06": 10.67}, {"member": "n = 6 (Al30Zn12Ta6N48)", "r²SCAN+rVV10": 12.16, "r²SCAN": 12.16, "PBEsol": 13.17, "LDA": 13.01, "HSE06": 11.99}, {"member": "n = 8 (Al24Zn16Ta8N48)", "note": "Its own record lists a doubt. The wurtzite phase's ions don't respond linearly to strains of ±0.5% in r²SCAN+rVV10, so its linear values may hold only for much smaller ones.", "r²SCAN+rVV10": 25.56, "r²SCAN": 14.95, "PBEsol": 20.88, "LDA": 18.82, "HSE06": 14.37}], "agreement": {"margin": 0.05, "all methods": {"on_each_member's_sign": {"agree": 6, "disagree": 0}, "on_each_pair's_order": {"agree": 15, "disagree": 0}}, "r²SCAN against r²SCAN+rVV10": {"on_each_member's_sign": {"agree": 6, "disagree": 0}, "on_each_pair's_order": {"agree": 15, "disagree": 0}, "mean_difference": -1.75, "mean_absolute_difference_as_percent_of_the_mean_size": 13.9, "mean_absolute_difference_in_changes_between_members_as_percent_of_their_mean_size": 59.1}, "PBEsol against r²SCAN+rVV10": {"on_each_member's_sign": {"agree": 6, "disagree": 0}, "on_each_pair's_order": {"agree": 15, "disagree": 0}, "mean_difference": -0.13, "mean_absolute_difference_as_percent_of_the_mean_size": 11.1, "mean_absolute_difference_in_changes_between_members_as_percent_of_their_mean_size": 32.1}, "LDA against r²SCAN+rVV10": {"on_each_member's_sign": {"agree": 6, "disagree": 0}, "on_each_pair's_order": {"agree": 15, "disagree": 0}, "mean_difference": -0.682, "mean_absolute_difference_as_percent_of_the_mean_size": 12.2, "mean_absolute_difference_in_changes_between_members_as_percent_of_their_mean_size": 42.5}, "HSE06 against r²SCAN+rVV10": {"on_each_member's_sign": {"agree": 6, "disagree": 0}, "on_each_pair's_order": {"agree": 15, "disagree": 0}, "mean_difference": -1.9, "mean_absolute_difference_as_percent_of_the_mean_size": 14.8, "mean_absolute_difference_in_changes_between_members_as_percent_of_their_mean_size": 62.6}}}, {"quantity": "the wurtzite phase's e33, in C/m²", "methods_and_checks": ["DFT, for one domain at 0 K, from structures that the learned potential PET-MAD proposed. Each functional has its own relaxations. Against measurements, the constants e of stress-free cells in r²SCAN+rVV10 had errors of −13 to +24% (14 values) in AlN and its alloys."], "members": [{"member": "n = 0 (Al48N48)", "r²SCAN+rVV10": 1.51, "r²SCAN": 1.46, "PBEsol": 1.59, "LDA": 1.64, "HSE06": 1.53}, {"member": "n = 1 (Al45Zn2TaN48)", "r²SCAN+rVV10": 1.56, "r²SCAN": 1.5, "PBEsol": 1.64, "LDA": 1.7, "HSE06": 1.58}, {"member": "n = 2 (Al42Zn4Ta2N48)", "r²SCAN+rVV10": 1.58, "r²SCAN": 1.52, "PBEsol": 1.66, "LDA": 1.74, "HSE06": 1.6}, {"member": "n = 4 (Al36Zn8Ta4N48)", "r²SCAN+rVV10": 1.55, "r²SCAN": 1.49, "PBEsol": 1.63, "LDA": 1.71, "HSE06": 1.55}, {"member": "n = 6 (Al30Zn12Ta6N48)", "r²SCAN+rVV10": 1.73, "r²SCAN": 1.62, "PBEsol": 1.83, "LDA": 1.98, "HSE06": 1.68}, {"member": "n = 8 (Al24Zn16Ta8N48)", "note": "Its own record lists a doubt. The wurtzite phase's ions don't respond linearly to strains of ±0.5% in r²SCAN+rVV10, so its linear values may hold only for much smaller ones.", "r²SCAN+rVV10": 3.0, "r²SCAN": 2.43, "PBEsol": 2.3, "LDA": 2.52, "HSE06": 2.28}], "agreement": {"margin": 0.015, "all methods": {"on_each_member's_sign": {"agree": 6, "disagree": 0}, "on_each_pair's_order": {"agree": 14, "disagree": 0, "too_close_to_tell": 1}}, "r²SCAN against r²SCAN+rVV10": {"on_each_member's_sign": {"agree": 6, "disagree": 0}, "on_each_pair's_order": {"agree": 14, "disagree": 0, "too_close_to_tell": 1}, "mean_difference": -0.152, "mean_absolute_difference_as_percent_of_the_mean_size": 8.3, "mean_absolute_difference_in_changes_between_members_as_percent_of_their_mean_size": 34.3}, "PBEsol against r²SCAN+rVV10": {"on_each_member's_sign": {"agree": 6, "disagree": 0}, "on_each_pair's_order": {"agree": 14, "disagree": 0, "too_close_to_tell": 1}, "mean_difference": -0.0467, "mean_absolute_difference_as_percent_of_the_mean_size": 10.2, "mean_absolute_difference_in_changes_between_members_as_percent_of_their_mean_size": 49.9}, "LDA against r²SCAN+rVV10": {"on_each_member's_sign": {"agree": 6, "disagree": 0}, "on_each_pair's_order": {"agree": 14, "disagree": 0, "too_close_to_tell": 1}, "mean_difference": 0.06, "mean_absolute_difference_as_percent_of_the_mean_size": 12.1, "mean_absolute_difference_in_changes_between_members_as_percent_of_their_mean_size": 46.9}, "HSE06 against r²SCAN+rVV10": {"on_each_member's_sign": {"agree": 6, "disagree": 0}, "on_each_pair's_order": {"agree": 14, "disagree": 0, "too_close_to_tell": 1}, "mean_difference": -0.118, "mean_absolute_difference_as_percent_of_the_mean_size": 7.6, "mean_absolute_difference_in_changes_between_members_as_percent_of_their_mean_size": 49.1}}}, {"quantity": "the wurtzite phase's d33 with its plane clamped, in pm/V", "methods_and_checks": ["DFT, for one domain at 0 K, from structures that the learned potential PET-MAD proposed. Each functional has its own relaxations. Against measurements, the constants d of stress-free cells in r²SCAN+rVV10 had errors of −22 to +28% (9 values) in AlN and its alloys."], "members": [{"member": "n = 0 (Al48N48)", "r²SCAN+rVV10": 3.92, "r²SCAN": 3.81, "PBEsol": 4.48, "LDA": 4.43, "HSE06": 4.02}, {"member": "n = 1 (Al45Zn2TaN48)", "r²SCAN+rVV10": 4.27, "r²SCAN": 4.13, "PBEsol": 4.88, "LDA": 4.84, "HSE06": 4.38}, {"member": "n = 2 (Al42Zn4Ta2N48)", "r²SCAN+rVV10": 4.56, "r²SCAN": 4.39, "PBEsol": 5.19, "LDA": 5.22, "HSE06": 4.67}, {"member": "n = 4 (Al36Zn8Ta4N48)", "r²SCAN+rVV10": 4.79, "r²SCAN": 4.6, "PBEsol": 5.44, "LDA": 5.45, "HSE06": 4.87}, {"member": "n = 6 (Al30Zn12Ta6N48)", "r²SCAN+rVV10": 6.1, "r²SCAN": 5.74, "PBEsol": 7.02, "LDA": 7.23, "HSE06": 6.11}, {"member": "n = 8 (Al24Zn16Ta8N48)", "note": "Its own record lists a doubt. The wurtzite phase's ions don't respond linearly to strains of ±0.5% in r²SCAN+rVV10, so its linear values may hold only for much smaller ones.", "r²SCAN+rVV10": 13.21, "r²SCAN": 11.94, "PBEsol": 10.74, "LDA": 11.52, "HSE06": 11.3}], "agreement": {"margin": 0.05, "all methods": {"on_each_member's_sign": {"agree": 6, "disagree": 0}, "on_each_pair's_order": {"agree": 15, "disagree": 0}}, "r²SCAN against r²SCAN+rVV10": {"on_each_member's_sign": {"agree": 6, "disagree": 0}, "on_each_pair's_order": {"agree": 15, "disagree": 0}, "mean_difference": -0.373, "mean_absolute_difference_as_percent_of_the_mean_size": 6.1, "mean_absolute_difference_in_changes_between_members_as_percent_of_their_mean_size": 12.4}, "PBEsol against r²SCAN+rVV10": {"on_each_member's_sign": {"agree": 6, "disagree": 0}, "on_each_pair's_order": {"agree": 15, "disagree": 0}, "mean_difference": 0.15, "mean_absolute_difference_as_percent_of_the_mean_size": 15.8, "mean_absolute_difference_in_changes_between_members_as_percent_of_their_mean_size": 33.0}, "LDA against r²SCAN+rVV10": {"on_each_member's_sign": {"agree": 6, "disagree": 0}, "on_each_pair's_order": {"agree": 15, "disagree": 0}, "mean_difference": 0.307, "mean_absolute_difference_as_percent_of_the_mean_size": 14.2, "mean_absolute_difference_in_changes_between_members_as_percent_of_their_mean_size": 28.1}, "HSE06 against r²SCAN+rVV10": {"on_each_member's_sign": {"agree": 6, "disagree": 0}, "on_each_pair's_order": {"agree": 15, "disagree": 0}, "mean_difference": -0.25, "mean_absolute_difference_as_percent_of_the_mean_size": 6.3, "mean_absolute_difference_in_changes_between_members_as_percent_of_their_mean_size": 20.0}}}, {"quantity": "the wurtzite phase's thickness coupling kt², in %", "methods_and_checks": ["DFT, for one domain at 0 K, from structures that the learned potential PET-MAD proposed. Each functional has its own relaxations. Against measurements, the coupling of stress-free cells in r²SCAN+rVV10 had errors of −4 to +94% (7 values) in AlN and its alloys."], "members": [{"member": "n = 0 (Al48N48)", "r²SCAN+rVV10": 6.8, "r²SCAN": 6.4, "PBEsol": 7.6, "LDA": 7.9, "HSE06": 7.1}, {"member": "n = 1 (Al45Zn2TaN48)", "r²SCAN+rVV10": 7.2, "r²SCAN": 6.7, "PBEsol": 8.0, "LDA": 8.4, "HSE06": 7.5}, {"member": "n = 2 (Al42Zn4Ta2N48)", "r²SCAN+rVV10": 7.6, "r²SCAN": 7.0, "PBEsol": 8.4, "LDA": 9.0, "HSE06": 7.8}, {"member": "n = 4 (Al36Zn8Ta4N48)", "r²SCAN+rVV10": 7.3, "r²SCAN": 6.7, "PBEsol": 8.0, "LDA": 8.6, "HSE06": 7.4}, {"member": "n = 6 (Al30Zn12Ta6N48)", "r²SCAN+rVV10": 8.9, "r²SCAN": 7.9, "PBEsol": 9.9, "LDA": 11.0, "HSE06": 8.8}, {"member": "n = 8 (Al24Zn16Ta8N48)", "note": "Its own record lists a doubt. The wurtzite phase's ions don't respond linearly to strains of ±0.5% in r²SCAN+rVV10, so its linear values may hold only for much smaller ones.", "r²SCAN+rVV10": 14.9, "r²SCAN": 18.0, "PBEsol": 11.8, "LDA": 14.9, "HSE06": 16.8}], "agreement": {"margin": 0.15, "all methods": {"on_each_member's_sign": {"agree": 6, "disagree": 0}, "on_each_pair's_order": {"agree": 14, "disagree": 0, "too_close_to_tell": 1}}, "r²SCAN against r²SCAN+rVV10": {"on_each_member's_sign": {"agree": 6, "disagree": 0}, "on_each_pair's_order": {"agree": 14, "disagree": 0, "too_close_to_tell": 1}, "mean_difference": 0.0, "mean_absolute_difference_as_percent_of_the_mean_size": 11.8, "mean_absolute_difference_in_changes_between_members_as_percent_of_their_mean_size": 46.2}, "PBEsol against r²SCAN+rVV10": {"on_each_member's_sign": {"agree": 6, "disagree": 0}, "on_each_pair's_order": {"agree": 14, "disagree": 0, "too_close_to_tell": 1}, "mean_difference": 0.167, "mean_absolute_difference_as_percent_of_the_mean_size": 13.7, "mean_absolute_difference_in_changes_between_members_as_percent_of_their_mean_size": 45.3}, "LDA against r²SCAN+rVV10": {"on_each_member's_sign": {"agree": 6, "disagree": 0}, "on_each_pair's_order": {"agree": 14, "disagree": 0, "too_close_to_tell": 1}, "mean_difference": 1.18, "mean_absolute_difference_as_percent_of_the_mean_size": 13.5, "mean_absolute_difference_in_changes_between_members_as_percent_of_their_mean_size": 25.1}, "HSE06 against r²SCAN+rVV10": {"on_each_member's_sign": {"agree": 6, "disagree": 0}, "on_each_pair's_order": {"agree": 14, "disagree": 0, "too_close_to_tell": 1}, "mean_difference": 0.45, "mean_absolute_difference_as_percent_of_the_mean_size": 5.5, "mean_absolute_difference_in_changes_between_members_as_percent_of_their_mean_size": 23.3}}}, {"quantity": "the wurtzite phase's C33, in GPa", "methods_and_checks": ["DFT, for one domain at 0 K, from structures that the learned potential PET-MAD proposed. Each functional has its own relaxations. Against measurements, the stiffness of stress-free cells in r²SCAN+rVV10 had errors of −16 to +14% (19 values) in AlN and its alloys."], "members": [{"member": "n = 0 (Al48N48)", "r²SCAN+rVV10": 384.0, "r²SCAN": 384.0, "PBEsol": 354.0, "LDA": 371.0, "HSE06": 381.0}, {"member": "n = 1 (Al45Zn2TaN48)", "r²SCAN+rVV10": 364.0, "r²SCAN": 364.0, "PBEsol": 335.0, "LDA": 351.0, "HSE06": 360.0}, {"member": "n = 2 (Al42Zn4Ta2N48)", "r²SCAN+rVV10": 347.0, "r²SCAN": 347.0, "PBEsol": 319.0, "LDA": 334.0, "HSE06": 342.0}, {"member": "n = 4 (Al36Zn8Ta4N48)", "r²SCAN+rVV10": 324.0, "r²SCAN": 323.0, "PBEsol": 300.0, "LDA": 314.0, "HSE06": 318.0}, {"member": "n = 6 (Al30Zn12Ta6N48)", "r²SCAN+rVV10": 283.0, "r²SCAN": 282.0, "PBEsol": 260.0, "LDA": 273.0, "HSE06": 275.0}, {"member": "n = 8 (Al24Zn16Ta8N48)", "note": "Its own record lists a doubt. The wurtzite phase's ions don't respond linearly to strains of ±0.5% in r²SCAN+rVV10, so its linear values may hold only for much smaller ones.", "r²SCAN+rVV10": 227.0, "r²SCAN": 204.0, "PBEsol": 214.0, "LDA": 219.0, "HSE06": 202.0}], "agreement": {"margin": 1.5, "all methods": {"on_each_member's_sign": {"agree": 6, "disagree": 0}, "on_each_pair's_order": {"agree": 15, "disagree": 0}}, "r²SCAN against r²SCAN+rVV10": {"on_each_member's_sign": {"agree": 6, "disagree": 0}, "on_each_pair's_order": {"agree": 15, "disagree": 0}, "mean_difference": -4.17, "mean_absolute_difference_as_percent_of_the_mean_size": 1.3, "mean_absolute_difference_in_changes_between_members_as_percent_of_their_mean_size": 11.3}, "PBEsol against r²SCAN+rVV10": {"on_each_member's_sign": {"agree": 6, "disagree": 0}, "on_each_pair's_order": {"agree": 15, "disagree": 0}, "mean_difference": -24.5, "mean_absolute_difference_as_percent_of_the_mean_size": 7.6, "mean_absolute_difference_in_changes_between_members_as_percent_of_their_mean_size": 10.2}, "LDA against r²SCAN+rVV10": {"on_each_member's_sign": {"agree": 6, "disagree": 0}, "on_each_pair's_order": {"agree": 15, "disagree": 0}, "mean_difference": -11.2, "mean_absolute_difference_as_percent_of_the_mean_size": 3.5, "mean_absolute_difference_in_changes_between_members_as_percent_of_their_mean_size": 3.5}, "HSE06 against r²SCAN+rVV10": {"on_each_member's_sign": {"agree": 6, "disagree": 0}, "on_each_pair's_order": {"agree": 15, "disagree": 0}, "mean_difference": -8.5, "mean_absolute_difference_as_percent_of_the_mean_size": 2.6, "mean_absolute_difference_in_changes_between_members_as_percent_of_their_mean_size": 11.7}}}]}